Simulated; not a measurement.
{"formula": "YInSe3", "space_group": "P2_1/m", "property": "effective masses", "method": {"name": "r²SCAN+rVV10 without spin–orbit coupling or phonons, as the bare bands' conductivity masses, averaged over each edge's carriers at 300 K", "program": "The DFT code and BoltzTraP2 26.3.1", "known_error": "In our tests against HSE06 with spin–orbit coupling, r²SCAN's mean masses were 8% off for the electrons of 12 semiconductors and 13% off for the holes of nine, which were mostly too light."}, "notes": ["A carrier's mass is the harmonic mean over directions.", "The distance to the next band is the least at one k-point, among the states within 0.1 eV of the edge.", "Values are capped at 50 mₑ. A heavier mass is only rough, and the interpolation's noise can make it far too light.", "Coordinates of k are in the reciprocal axes of the conventional cell.", "The remaining notes are on the crystal's structure and ground state.", "The gap in r²SCAN+rVV10 is typically 20 to 30% too narrow, by our tests."], "caution": "The crystal's structure or ground state is in some doubt; see the notes after the results.", "values": {"electron_mass_mₑ": 0.55, "electron_masses_by_direction_mₑ": {"along b": 0.37, "at 2° from a": 0.42, "at 2° from the normal to the ab plane": 2.8}, "electron_density_of_states_mass_mₑ": 0.9, "effective_density_of_conduction_states_at_300_K_per_cm3": 2.2e+19, "conduction_bottom_at": "near k = (0, 0, 0.1)", "distance_to_the_next_conduction_band_eV": 0.14, "hole_mass_mₑ": 0.56, "hole_masses_by_direction_mₑ": {"along a": 0.2, "along b": 3.4, "normal to the ab plane": "over 50"}, "hole_density_of_states_mass_mₑ": 2.9, "effective_density_of_valence_states_at_300_K_per_cm3": 1.2e+20, "valence_top_at": "near k = (0, 0.16, 0)", "distance_to_the_next_valence_band_eV": 0.19}, "structure": {"cell": {"a": 7.171, "b": 4.113, "c": 10.22, "beta": 98.51}, "sites": [["Y", "2e", 0.2153, 0.25, 0.4292], ["In", "2e", 0.3842, 0.25, 0.8606], ["Se", "2e", 0.0405, 0.25, 0.6604], ["Se", "2e", 0.5296, 0.25, 0.6437], ["Se", "2e", 0.7373, 0.25, 0.0209]], "relaxed_in": "r²SCAN+rVV10", "starting_structure": "a calculated one from the Alexandria database"}, "ground_state": {"method": "r²SCAN+rVV10", "program": "dft", "energy_above_hull_meV_per_atom": 79, "magnetic_order": "none"}, "notes_on_the_results": {"notes": ["Holes, whose edge lies at a point near k = (0, 0.16, 0): 0.20 mₑ along a, 3.44 along b and 68 normal to the ab plane, with a harmonic mean of 0.56. Their density-of-states mass, with all bands and valleys, is 2.89 mₑ. At the edge's own wavevector, the next band lies 0.34 eV lower. Among the states within 0.1 eV of the edge, that vertical distance falls to about 0.19 eV.", "The remaining notes are on the crystal's structure and ground state.", "Another structure of this formula, one from OQMD in space group R3m, lies 53 meV per atom below the crystal."]}, "run_times": {"this_property": ["r²SCAN+rVV10 single point with band energies, 6 runs (10 atoms, 36 k-points): from 10 s (bands at 232 k-points) to 22 s (bands at 320 k-points) on 16 vCPUs, summing to 94 s.", "r²SCAN+rVV10 single point with band energies (10 atoms, 36 k-points, bands at 2 k-points): 13 s on 4 vCPUs (Intel Xeon).", "BoltzTraP2, band interpolation and Boltzmann transport (10 atoms, 6 bands, 768 irreducible k-points): 29 s on 4 vCPUs (AMD EPYC).", "Together these used 28 vCPU-minutes."]}}